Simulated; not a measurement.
{"step": "IrF6* + AlH2* → IrF5* + AlH2F*", "face": "Ir(111)", "about": "Part of a network of reactions for the thermal atomic layer deposition of Ir on itself. The slab was cut from the crystal at rev-vdW-DF2's lattice (a = 3.859 Å), and is 11.1 Å thick, with its lowest 67% of atoms held. In rev-vdW-DF2's tests of this slab with Cl, CO and an adatom, a finer k-mesh than the energies' moved an energy of adsorption by up to 0.02 eV (1.0%), a wider cell (where the site was the same) by 0.05 eV (2.3%), and more held layers by 0.06 eV (2.9%), where the percentages are of those energies' mean size.", "method": "Plane-wave PAW DFT in our DFT code. rev-vdW-DF2 made the structures and vibrations, from starts that learned potentials proposed, and r²SCAN+rVV10, optB88-vdW and RPBE are single points on those structures. optB88-vdW is close kin to rev-vdW-DF2, so their agreement shows little, and RPBE has no dispersion, so it binds large fragments too weakly. A star marks what is adsorbed. Each fragment is alone in its cell on a clean face, where a film that grows is crowded and rough. Energies are electronic, with no zero-point energy unless they say so. The slab is Ir96, with its lowest 64 atoms held, in a cell of 1.03 nm² by 30 Å, with a dipole correction. Its k-mesh is 2×2 shifted for structures and 3×3 shifted for energies, which are extrapolated from a Gaussian smearing of 0.2 eV. Each energy had a search for lower electronic states. rev-vdW-DF2's also tested for a magnet, and the other methods have spin only where it found one. Wavenumbers are with the slab held still, so by the reduced mass the stretch of a bond to one of its atoms is too low, by up to about half where that atom is much the lighter. Reactants and products are each at their lowest found, and apart, from runs that aren't among those timed here. For a metal complex that any cycle doses, a whole silane, H2, O2, O3 and N2O, that is only among the forms in which it lands from the gas. Atoms count as bonded within 1.22 times the sum of their covalent radii plus 0.1 Å, and hollows of different stacking aren't told apart.", "search": "The learned potential PET-MAD began 36 scans and 80 guesses with the bonds half made, and refined the lowest, which it also tried at 24 other places. Another learned potential climbed from 32 copies of the lowest tops. DFT tried 2 of the lowest paths, and a lower one may exist. Moves between sites and conformers are taken to be faster than the step. One calculator jumped between all these structures, which is the likely cause of any warning on its trajectory's energy.", "known_errors": ["Against 15 barriers of small molecules on Ru, Rh, Ir and NiAl, derived from measurements (three are those of functionals that match molecular beams, one of them RPBE), the mean absolute error was 0.41 eV (46% of the mean size) in rev-vdW-DF2, 0.50 (55%) in r²SCAN+rVV10, 0.35 (39%) in optB88-vdW and 0.16 (18%) in RPBE. On average rev-vdW-DF2 put the 7 from the gas 0.56 eV (77%) too low, the 5 splittings on the surface 0.29 eV (31%) too low and the 3 recombinations 0.28 eV (22%) too high. In rev-vdW-DF2, 29 differences between them of over 0.2 eV (0.87 on average) were 58% off, and 86% had the right sign. So rev-vdW-DF2 missed our pass mark (0.2 eV and 25%, with differences under 50% off and 85% right in sign). RPBE met it. Trends between faces are barely tested. No measured case had a halogen, a precursor or a large ligand, or was on Mo or a silicide.", "In all 26 whole reactions that were checked against tabulated enthalpies (of metal halides, carbonyls and RuO₄), all four methods put the way from the gaseous precursor to the film too far uphill, by a mean 1.6 to 1.9 eV a molecule (47% to 57% of the mean size). Their spread doesn't show this error, and how it's shared among the steps is unknown.", "A random 162 steps were searched again on PET-MAD alone, about three times as hard and from another seed. In rev-vdW-DF2 its top was over 0.1 eV lower (about 14% of a typical barrier) in 24, and that much higher in 11. Only 10 of the lower ones were converged saddles that lead to the products, and those were at most 0.5 eV lower.", "As a test of the program alone, VASP made r²SCAN+rVV10 single points on the same structures for 1099 steps of smaller fragments without spin. Its barriers differed from our DFT code's by a mean 0.004 eV (0.6% of their mean size), and by at most 0.03."], "outcome": "The top is a saddle that was converged on DFT's forces, with a negative curvature along its mode. DFT relaxations from its two sides gave the structures before and after it. Those could stop at 0.05 eV/Å, so either may be a shelf and no true minimum.", "top_above_the_reactants_eV": {"rev-vdW-DF2": 0.16, "r²SCAN+rVV10": 0.12, "optB88-vdW": 0.22, "RPBE": 0.66, "range": "0.54 eV, 186% of their mean size (0.10 eV without RPBE)"}, "reaction_energy_eV": {"rev-vdW-DF2": -3.14, "r²SCAN+rVV10": -3.41, "optB88-vdW": -3.03, "RPBE": -2.76, "range": "0.65 eV, 21% of their mean size (0.38 eV without RPBE)", "signs": "agree"}, "rates": {"about": "By transition-state theory, at kT/h over the highest in free energy of the top and the two sides, with no tunnelling, diffusion or count of equivalent paths. Where two fragments meet, a constant is per site, and is to be multiplied by both coverages. The adsorbate's atoms vibrate harmonically on a rigid slab, with imaginary modes and those under 50 cm⁻¹ raised to that, which understates the entropy of what is loosely bound.", "°C": [200, 300, 400], "forward": {"rev-vdW-DF2_zero_point_change_to_the_top_eV": -0.02, "rev-vdW-DF2_prefactor_over_the_top_at_300_°C_per_s": "1.4e+12", "log10_rate_constant_per_s": {"rev-vdW-DF2": [10.7, 10.9, 11.1], "r²SCAN+rVV10": [11.1, 11.3, 11.4], "optB88-vdW": [10.0, 10.4, 10.7], "RPBE": [5.4, 6.6, 7.4], "range": [5.7, 4.7, 4.0], "range_without_RPBE": [1.1, 0.9, 0.7]}}, "backward": {"rev-vdW-DF2_zero_point_change_to_the_top_eV": -0.03, "rev-vdW-DF2_prefactor_over_the_top_at_300_°C_per_s": "1.1e+12", "log10_rate_constant_per_s": {"rev-vdW-DF2": [-22.8, -16.7, -12.4], "r²SCAN+rVV10": [-25.2, -18.7, -14.1], "optB88-vdW": [-22.3, -16.3, -12.1], "RPBE": [-23.9, -17.7, -13.2], "range": [2.9, 2.4, 2.0], "range_without_RPBE": [2.9, 2.4, 2.0]}}}, "in_rev-vdW-DF2": {"apart": {"IrF6*": "F to 1 Ir (×3)", "AlH2*": "Al to 3 Ir; H to 1 Ir", "AlH2F*": "Al to 3 Ir; H to 1 Ir (×2)", "IrF5*": "Ir to 2 Ir; F to 1 Ir (×4)"}, "along_the_path": {"before": {"eV_against_the_top_on_the_structures_mesh": -0.07, "parting_Ir1–F7_Å": 2.19, "forming_F7–Al8_Å": 3.61, "bonded": "Ir to 1 Ir; F to 1 Ir (×3); Al to 3 Ir; H to 1 Ir (×2)"}, "top": {"eV_against_the_top_on_the_structures_mesh": 0.0, "parting_Ir1–F7_Å": 2.56, "forming_F7–Al8_Å": 3.35, "bonded": "Ir to 1 Ir; F to 1 Ir (×3); Al to 3 Ir; H to 1 Ir (×2)"}, "after": {"eV_against_the_top_on_the_structures_mesh": -3.03, "parting_Ir1–F7_Å": 5.81, "forming_F7–Al8_Å": 1.64, "bonded": "Ir to 1 Ir; F to 1 Ir (×2); Al to 3 Ir; H to 1 Ir (×2)"}}, "at_the_top": {"bonds_to_the_slab_Å": {"Ir1–Ir(s)": [2.56], "F4–Ir(s)": [2.1], "F5–Ir(s)": [2.1], "F7–Ir(s)": [2.0], "Al8–Ir(s)": [2.39, 2.5, 2.52], "H9–Ir(s)": [1.66], "H10–Ir(s)": [1.66]}, "own_bonds_Å": {"Ir1–F2": 1.89, "Ir1–F3": 1.89, "Ir1–F4": 2.16, "Ir1–F5": 2.15, "Ir1–F6": 1.89, "Al8–H9": 1.97, "Al8–H10": 1.97}, "bader_charge_e": -0.28, "bader_charges_e": {"Ir1": 1.74, "F2": -0.48, "F3": -0.5, "F4": -0.58, "F5": -0.58, "F6": -0.5, "F7": -0.58, "Al8": 1.68}, "work_function_eV": {"clean": 5.75, "with_it": 6.49}, "d_band_centre_of_the_bonded_atoms_when_clean_eV": -2.13, "largest_move_of_a_slab_atom_Å": 0.14, "wavenumbers_cm-1": "116i 56 59 88 100 117 119 178 181 182 208 211 216 237 265 297 302 311 374 399 405 409 459 586 601 616 618 651 1806 1812", "structure_Å": "Ir1 0.00 0.00 2.60; F2 1.54 -0.01 3.70; F3 -0.93 1.39 3.47; F4 1.08 -1.78 2.04; F5 1.07 1.79 2.04; F6 -0.93 -1.40 3.47; F7 -2.49 -0.01 2.00; Al8 -5.41 -1.66 1.91; H9 -7.21 -2.44 1.75; H10 -5.60 0.30 1.75; Ir(s) -0.13 -0.01 0.04; Ir(s) 1.21 -2.37 0.03; Ir(s) 1.24 2.33 0.02; Ir(s) -2.82 -0.01 0.02; Ir(s) -4.14 -2.44 0.03; Ir(s) -5.59 0.07 0.11; Ir(s) -6.99 -2.41 0.11"}}, "notes": ["IrF6* is taken as it lands from the gas, with no full bond from its Ir to the slab. A form with one may be much lower, and may be the one in which it lands on another face."], "notes_on_the_results": {"doubts": ["AlH2* is 0.24 eV higher in rev-vdW-DF2 in the lowest pose found with no bond past the usual limit."]}, "run_times": ["a search for a fragment's poses with the learned potential PET-MAD (103 atoms): 430 s on 16 vCPUs (AMD EPYC).", "a search for a step's saddles with the learned potential PET-MAD (106 atoms): 4,710 s on 16 vCPUs (AMD EPYC).", "rev-vdW-DF2 search for a saddle and its ends in our DFT code, with the learned potential PET-MAD choosing the steps, 2 runs (106 atoms): 4,808 to 5,983 s each on 16 vCPUs (Intel Xeon).", "rev-vdW-DF2 relaxation of a slab in our DFT code (96 atoms): 58 s on 16 vCPUs (AMD EPYC).", "rev-vdW-DF2 single point on a slab in our DFT code, with a search for lower electronic states, 3 runs (96 to 106 atoms): 37 to 1,193 s each on 16 vCPUs (AMD EPYC, Intel Xeon).", "r²SCAN+rVV10 single point on a slab in our DFT code, with a search for lower electronic states, 2 runs (96 to 106 atoms): 266 to 276 s each on 16 vCPUs (AMD EPYC).", "optB88-vdW single point on a slab in our DFT code, with a search for lower electronic states, 2 runs (96 to 106 atoms): 70 to 223 s each on 16 vCPUs (AMD EPYC).", "RPBE single point on a slab in our DFT code, with a search for lower electronic states, 2 runs (96 to 106 atoms): 52 to 71 s each on 16 vCPUs (AMD EPYC, Intel Xeon).", "searches for saddles and their ends with a learned potential, and not DFT (106 atoms): 15 s on one shared H100.", "rev-vdW-DF2 force constants of an adsorbate by finite differences in our DFT code, 2 runs (106 atoms): 736 to 1,783 s each on 16 vCPUs (AMD EPYC, Intel Xeon)."]}